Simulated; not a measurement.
{"formula": "Ag8SnSe6", "space_group": "Pmn2_1", "property": "surface energy and band edges", "of": {"face": "(1 0 0)", "termination": "half a plane of Ag, with Se at 0.23 Å, half a plane of Ag at 0.56 Å, Ag at 0.77 Å, Ag2SnSe4 at 2.32 Å, Ag at 3.87 Å and 2 Ag at 4.05 Å beneath it as cut"}, "method": {"name": "r²SCAN on a slab", "program": "dft"}, "notes": ["The cut isn't flat, but goes round some atoms.", "The slab is bare and stoichiometric. A learned potential (PET-OMat) chose its cut and starting positions, from which r²SCAN relaxed it, with its middle held.", "The values leave out spin–orbit coupling.", "The remaining notes are on the crystal's structure and ground state.", "r²SCAN puts Cu's and Ag's filled d levels too high, so such a compound's gap is typically 0.6 to 1.1 eV too narrow, and can close."], "caution": "Some of these results are doubtful; see the notes after them.", "structure": {"cell": {"a": 8.057, "b": 7.843, "c": 11.028}, "sites": [["Ag", "2a", 0, 0.1224, 0], ["Ag", "2a", 0, 0.2096, 0.4288], ["Ag", "4b", 0.2181, 0.6663, 0.0978], ["Ag", "4b", 0.212, 0.612, 0.8244], ["Ag", "4b", 0.1921, 0.0338, 0.2226], ["Sn", "2a", 0, 0.7486, 0.475], ["Se", "2a", 0, 0.3128, 0.2031], ["Se", "2a", 0, 0.5007, 0.6225], ["Se", "2a", 0, 0.7915, 0.9561], ["Se", "2a", 0, 1.0051, 0.613], ["Se", "4b", 0.2405, 0.2538, 0.8479]], "relaxed_in": "r²SCAN", "starting_structure": "a measured one from the Crystallography Open Database", "slab": {"atoms": 90, "thickness_A": 24.2, "surface_cell": {"a": 7.84, "b": 11.03, "gamma": 90.0}}}, "values": {"surface_energy_J_per_m2": null, "ionisation_energy_eV": null, "electron_affinity_eV": null}, "ground_state": {"method": "r²SCAN", "program": "dft", "energy_above_hull_meV_per_atom": 0, "magnetic_order": "none"}, "notes_on_the_results": {"notes": ["More than 3.5 Å below the face, neighbouring atoms move 0.5 Å against each other as the slab relaxes, so it may no longer be a piece of this crystal. So its figures are unreliable, and none is given as a value.", "The cut breaks 11.6 Ag–Se (2.64 to 2.94 Å) bonds per nm², besides 6.9 Ag–Ag (3.05 to 3.42 Å) and 2.3 Ag–Se (3.44 Å) contacts, for the two new faces together.", "The remaining notes are on the crystal's structure and ground state.", "The crystal's relaxation moved far from the starting structure."], "on_the_method": {"known_error": "None applies, since it gives no value."}}, "run_times": {"this_property": ["The learned potential PET-OMat, first guess at the structure, which DFT may not use (30 atoms): 13 s on 4 vCPUs (AMD EPYC).", "The learned potential PET-OMat, screening and relaxations of candidate slabs, 4 runs (at most 128 atoms): from 1.7 min (1 face) to 12 min (12 faces) on 16 vCPUs, summing to 20 min.", "r²SCAN relaxation in a fixed cell, 6 runs (cell with vacuum): from 40 s (60 atoms, 6 k-points, 6 steps) to 2.6 min (90 atoms, 6 k-points, 8 steps) on 16 vCPUs, summing to 9.3 min.", "r²SCAN single point, 14 runs: from 20 s (30 atoms, 54 k-points) to 4.6 min (60 atoms, 49 k-points, cell with vacuum) on 16 vCPUs, summing to 19 min.", "r²SCAN single point with band energies, 4 runs: from 23 s (30 atoms, 36 k-points, bands at 1 k-point) to 12 min (90 atoms, 12 k-points, bands at 14 k-points, cell with vacuum) on 16 vCPUs, summing to 18 min.", "r²SCAN single point with band energies (30 atoms, 24 k-points, bands at 1 k-point): 84 s on 4 vCPUs (Intel Xeon).", "HSE06 single point with band energies (30 atoms, 24 k-points, bands at 1 k-point): 2.4 min on 32 vCPUs (Intel Xeon).", "HSE06 single point (30 atoms, 24 k-points): 3.8 min on 32 vCPUs (AMD EPYC).", "HSE06 single point (60 atoms, 4 k-points, cell with vacuum): 11 min on 16 vCPUs (Intel Xeon).", "Together these used 24 vCPU-hours.", "These runs were for 4 cuts of its faces together."]}}